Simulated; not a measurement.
{"formula": "TiNbNiAu", "space_group": "P4mm", "property": "Mössbauer parameters", "of": {"nucleus": "197Au"}, "method": {"name": "r²SCAN", "program": "dft", "known_error": "Those of linear gold(I) were 11 to 38% too small, and those of square-planar gold(III) up to 1.9 mm/s off, most of all where the measured one is near zero."}, "notes": ["Spin–orbit coupling is left out, which can move the gradients at and beside Au. In our tests it moved some heavy elements' by next to nothing, and Bi's in Bi₂Se₃ by over half.", "The line was fitted to shifts from −1.47 to +2.45 mm/s, so one outside that range may be further off."], "values": {"sites": {"Au": {"isomer_shift_mm_per_s": null, "quadrupole_splitting_mm_per_s": -1.9, "Vzz_1e21_V_per_m2": -17.9, "asymmetry": 0, "Vzz_axis": "along c (towards a neighbouring Nb)"}}}, "structure": {"cell": {"a": 3.207, "c": 6.035}, "sites": [["Ti", "1a", 0, 0, 0], ["Nb", "1b", 0.5, 0.5, 0.287], ["Ni", "1a", 0, 0, 0.4957], ["Au", "1b", 0.5, 0.5, 0.754]], "relaxed_in": "r²SCAN", "starting_structure": "a calculated one from the Alexandria database"}, "ground_state": {"method": "r²SCAN", "program": "dft", "energy_above_hull_meV_per_atom": 61, "magnetic_order": "none"}, "notes_on_the_results": {"notes": ["The parameters are for atoms at rest. Velocities are for the γ ray of 77.3 keV. The splitting has the sign of eQVzz, for the ground level's tabulated quadrupole moment Q of +547 mb (Stone, IAEA, INDC(NDS)-0833, 2021).", "At Au the isomer shift comes out as +4.93 mm/s.", "By Löwdin's projections in the DFT code, Au's d orbitals hold 9.55 electrons, and dxy + dx²−y² − (dxz + dyz)/2 − dz² is +0.06, with z along the axis of Vzz. These counts move charge from anions to cations, so they compare only between sites with like neighbours, and to about 0.03 electron. A positive imbalance makes Vzz more positive, but uneven p orbitals, which aren't counted, often outweigh it.", "The isomer shift is against a source in Pt, from the density at the nucleus by a straight line that is fitted to the measured shifts of 12 sites. It misses those by nearly a fifth of their range, so the shift isn't given as a value."]}, "run_times": {"this_property": ["r²SCAN single point with electric field gradients (4 atoms, 16,250 k-points): 4.3 min on 4 vCPUs (Intel Xeon).", "r²SCAN single point with electric field gradients on a coarser k-mesh as a check (4 atoms, 6,084 k-points): 35 s on 4 vCPUs (Intel Xeon).", "r²SCAN single point (4 atoms, 3,388 k-points): 42 s on 4 vCPUs (Intel Xeon).", "Together these used 22 vCPU-minutes."]}}